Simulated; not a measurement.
{"formula": "V3Si", "space_group": "Pm-3n", "property": "a structure, formation energy and energy above competing phases from up to four learned potentials", "method": {"name": "a look by learned potentials, starting from the crystal as relaxed in r²SCAN", "program": "UPET 0.3.1; MACE 0.3.16; ASE 3.30", "run_in": "the learned potential PET-OMATPES", "as_run": ["Learned potentials relaxed the crystal again, with its symmetry kept, so the structure and all values here come from their relaxations and not from DFT's. They give no moments and no gap. This is PET-OMATPES's structure."], "in_general": "Up to four learned potentials, and not DFT, relax the crystal, its elements and its likeliest competing phases: PET-MAD 1.6 and PET-OMATPES, which learned r²SCAN, and PET-OMat and MACE-MPA-0, which learned PBE. The first that suits it gives the values. None has dispersion or tells magnetic orders apart. For nine in ten dense, nonmagnetic crystals, volume was within 1% of r²SCAN's, and energy above competing phases within 25 meV per atom. ASE relaxes each structure, and our own scripts compare their energies. A gas is taken as a solid, with a fixed correction to r²SCAN's gas in the potentials that learned that functional."}, "notes": ["potential | learned from | space group | volume (Å³ per atom) | formation energy (eV per atom) | height above the lowest mixture (meV per atom)", "Fixed settings of the potentials' relaxations of a crystal and its competing phases, unless a run says otherwise: BFGS moves the atoms and the cell together, in steps of up to 0.15 Å, until the forces are under 0.003 eV/Å or ten energies in a row lie within 0.04 meV per atom. It stops after 300 steps, or fewer in a cell of over 20 atoms, and has then settled only if its energy moved by under 2 meV per atom in the last fifth of those steps."], "caution": "Some of these results are doubtful; see the notes after them.", "values": {"volume_in_a_learned_potential_at_its_own_relaxed_structure_in_Å³_per_atom": 12.83, "formation_energy_in_a_learned_potential_at_its_own_relaxed_structures_in_eV_per_atom": -0.508, "energy_above_competing_phases_in_a_learned_potential_at_its_own_relaxed_structures_in_meV_per_atom": -46}, "structure": {"cell": {"a": 4.677}, "sites": [["V", "6c", 0.25, 0, 0.5], ["Si", "2a", 0, 0, 0]], "relaxed_in": "r²SCAN", "starting_structure": "a measured one from the Crystallography Open Database"}, "notes_on_the_results": {"notes": ["Learned potentials relaxed the crystal again, with its symmetry kept, so the structure and all values here come from their relaxations and not from DFT's. They give no moments and no gap. This is PET-OMATPES's structure.", "Relaxed V₃Si: space group Pm-3n, 8 atoms in the primitive cell, 12.83 Å³ per atom, 5.85 g/cm³", "{\"group\": \"Pm-3n\", \"cell\": {\"a\": 4.682}, \"sites\": [[\"V\", \"6c\", 0.25, 0, 0.5], [\"Si\", \"2a\", 0, 0, 0]]}", "Neighbours: V has 10 V (2 at 2.34 and 8 at 2.87 Å) and 4 Si at 2.62 Å. Si has 12 V at 2.62 Å [icosahedron].", "PET-OMATPES | r²SCAN | Pm-3n | 12.83 | −0.508 | −46", "PET-OMat | PBE | Pm-3n | 12.99 | −0.467 | −28", "MACE-MPA-0 | PBE | Pm-3n | 12.69 | −0.461 | −35", "Each potential's energies are on its own scale. It relaxed the elements too, and the listed phases that were likeliest to compete: 4 compounds of other formulas. In PET-OMATPES the energy above these competing phases is −46 meV per atom, which is the height above the mixture.", "PET-MAD is left out, since it learned from calculations without spin. Given the above, the following numbers count as no result, and can be far off. PET-MAD gave a volume of 12.82 Å³ per atom, a formation energy of −0.509 eV per atom and a height of −59 meV per atom above the lowest mixture.", "In each potential, the lowest mixture is 67% V₁₃Si₃ (from our own calculations, space group Fm-3) and 33% V₅Si₃ (from the Materials Project, space group I4/mcm), by atoms.", "Relaxing the crystal took 2 steps in PET-OMATPES (from PET-OMat's result), 3 steps in PET-OMat and 2 steps in MACE-MPA-0."]}, "run_times": {"this_calculation": ["The learned potentials MACE-MPA-0, PET-MAD, PET-OMat and PET-OMATPES, relaxation in each, 9 runs: from 19 s (1 atom) to 38 s (16 atoms) on 4 vCPUs, summing to 4.0 min."]}}